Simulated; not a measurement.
{"formula": "CrRhPt", "space_group": "C2/m", "property": "magnetocrystalline anisotropy and orbital moments", "method": {"name": "r²SCAN with spin–orbit coupling, in the projected form, by second variation, summed by tetrahedra", "program": "dft", "known_error": "On 20 ferromagnetic metals in our tests, given their measured structures and orders, it had the measured easy direction for 16 and the anisotropy constant within a factor of two for 10, but another order can reverse its sign. r²SCAN has no unique form for spins that can tilt. On 60 random magnets with small cells, in the DFT code but with smearing, older PAW data and coarser k-meshes, the spin–orbit part in its multicollinear form, which we trust less, differed from the projected form's by a median of 21%, and had the other sign for 6. In the projected form, second variation came within 10% of self-consistent runs for 56 of the 58 of those that had both."}, "notes": ["These values belong to the calculated collinear order, which may well not be the real one, and another order would have others.", "With so heavy an element, second variation can be a third off a self-consistent result.", "The anisotropy is for 0 K, and includes the dipolar energy. We haven't tested the orbital moments against measurements.", "The remaining notes are on the crystal's structure and ground state.", "r²SCAN puts the magnetic metals Cr, Fe and Co too low in energy beside many of their compounds, so one that has been made can seem unstable, most of all where that element is among its competing phases.", "r²SCAN can give a metal moments that are too large, or that the real one lacks, and can choose the wrong order.", "r²SCAN's large moments on Cr made several metals' volumes over 5% too large in our tests."], "caution": "The crystal's structure or ground state is in some doubt; see the notes after the results.", "values": {"anisotropy_constant_MJ_per_m3": 2.48, "anisotropy_energy_meV_per_magnetic_atom": 0.65, "easy_axis": "[−0.02 1 −0.61]", "hard_axis": "[1 0.86 0.70]", "direction_is_clear_of_the_k_point_error": true, "orbital_moments_μB": {"spins along [−0.02 1 −0.61]": {"Cr": 0.053, "Rh": 0.007}, "spins along [−0.07 1 0.39]": {"Cr": 0.046, "Rh": 0.006}}}, "structure": {"cell": {"a": 11.694, "b": 2.713, "c": 5.431, "beta": 103.44}, "sites": [["Cr", "4i", 0.0005, 0, 0.2589], ["Rh", "4i", 0.3395, 0, 0.4204], ["Pt", "4i", 0.341, 0, 0.9191]], "relaxed_in": "r²SCAN", "starting_structure": "a calculated one from the Alexandria database"}, "ground_state": {"method": "r²SCAN", "program": "dft", "energy_above_hull_meV_per_atom": 33, "magnetic_order": "antiferromagnetic"}, "notes_on_the_results": {"notes": ["In the calculated order, spins are opposed in all of the Cr–Cr pairs at 2.62 Å and in all at 2.71 Å. The real crystal's pattern can be another.", "Spin–orbit coupling is added to the collinear state by second variation. In r²SCAN the spin moments within atomic spheres are Cr ±2.59, Rh ±0.03 μB.", "The easiest direction is [−0.02 1 −0.61]. Spins along [−0.07 1 0.39] cost 0.65 meV per magnetic atom more, and along [1 0.86 0.70], the hardest, 0.84. The barrier between the first two is K = 2.48 MJ/m³, to within about 0.13 from the k-points and how they are summed. The order has less symmetry than the crystal, and this is for the domain whose spins are reversed by the shortest step along [110] and kept by that along [1 −1 0].", "In meV per magnetic atom, the energy along [−0.07 1 0.39] less that along [−0.02 1 −0.61] is made of +0.66 from spin–orbit coupling in second variation with smearing, −0.02 from removing the smearing and +0.00 from the dipolar fields between the atoms (without a sample's shape). Half the change in each element's spin–orbit energy is Cr −0.02, Rh +0.24, Pt +0.43. That splits what two elements cause together equally between them, and would add up to the first part if second order were exact.", "Orbital moments are means over a site's atoms, projected on orthogonalised (Löwdin) atomic orbitals, in second variation, and positive where parallel to the atom's spin.", "The dipolar part is summed over the spin density of the run without spin–orbit coupling. It leaves out each atom's field on itself, taking an atom to be all the points that lie nearest to it.", "In its projected form, r²SCAN sees the spin density only along the direction that is being tested, so a tilt of the spins away from that direction has no exchange field.", "The finest k-mesh has 1,960 points. The directions' energies are summed on it by tetrahedra, which have no smearing but converge more slowly with the k-mesh. The density, the spin and orbital moments and the elements' shares have a Gaussian smearing of 0.1 eV. The PAW data and the cutoff, of 627 eV, are the defaults of the DFT code.", "The remaining notes are on the crystal's structure and ground state.", "Another structure of this formula, one from our own calculations in space group Cmcm, lies 14 meV per atom below the crystal."]}, "run_times": {"this_property": ["r²SCAN single point (12 atoms, 245 k-points, spin-polarised): 25 s on 16 vCPUs (Intel Xeon).", "NumPy and SciPy, dipolar sum over the spin density: 4 s on 16 vCPUs (Intel Xeon).", "r²SCAN single point with force-theorem magnetic anisotropy, continued from the converged state (12 atoms, 245 k-points, 1,960-point k-mesh for the non-self-consistent bands, spin-polarised): 10 min on 16 vCPUs (Intel Xeon).", "Together these used 2.9 vCPU-hours."]}}